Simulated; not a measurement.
{"property": "migration barrier of a dopant or an impurity", "host": "BN", "host_structure": "hexagonal", "guest": "Ga", "defect": "interstitial Ga", "charge": 1, "unpaired_electrons": 0, "choice_of_charge": "A rough first look in r²SCAN tried the charges +3 and +1. This one was taken as the lowest of those over part of the gap. It needn't be the stable one at a given Fermi level.", "definition": "The highest point of the lowest path that was found on which the guest can travel without end in at least one direction, counted from the defect's lowest form (a form is a relaxed local minimum), at a fixed charge and spin. As for diffusion in equilibrium, the path needn't pass through that form, though a guest that starts there has to get out of it first. The guest may take a host atom's site while that atom stays beside it (within 3.3 Å for the lowest form, unless the path has a lower one, and about 4.7 Å on the way, or 0.3 Å more in the larger cell). It leaves out the energy to form the defect, and any trapping at others.", "method": "Plane-wave PAW DFT in our DFT code, on the host's measured lattice (Wyckoff, Crystal Structures, volume 1, 1963), with the supercell fixed and all atoms free, but for one far atom in each layer, whose two coordinates along the layer were fixed to keep the layers in register. Forms were relaxed from many starts and joined by climbing-image elastic bands, in r²SCAN at 420 eV, in 128 sites with one mean-value k-point. The search then went on from its low forms and hops in 432 sites with the Γ point. In all it took 59 relaxations and 44 bands in r²SCAN. r²SCAN's barrier is from single points on the deciding structures, at 520 eV with one mean-value k-point. HSE06's adds to each of those the change from r²SCAN to HSE06 in the 128-site cell, where both relaxed the forms and the bands. HSE06 had no search of its own. The barrier has no spin polarisation. Single points at 420 eV, with the searches' k-points, then tested the lowest form and the highest saddle against r²SCAN's triplet and, if that lay under 2.5 eV above, against a start with opposite spins. Warnings about magnetism can come from those. A charged cell has a uniform background, and no correction, which would nearly cancel in a barrier. There is no zero-point, thermal, spin–orbit or added dispersion term.", "known_errors": "Against measured barriers of interstitials, r²SCAN missed 13 in covalent semiconductors, mostly silicon, by 0.11 eV on average (at worst 0.75 too low); 5 of H, Li and He in TiO₂, SnO₂ and In₂O₃ by 0.42 eV on average (at worst 1.15 too low); and 10 loosely measured ones, most in nitrides, by 0.43 eV on average (at worst 1.15 too low). HSE06 did about as well. None was of a halogen or in HfO₂, ZrO₂ or Al₂O₃, and a measured barrier can include trapping or be along a harder direction. The search can miss a lower form or path. A second one, with other random starts and twice the effort, moved 3 of 97 barriers by over 0.1 eV. VASP, on the same structures, came within 0.02 eV of 18 r²SCAN barriers of closed-shell defects in hosts with a gap, on average, and 0.11 at worst.", "migration_barrier_eV": {"r2SCAN": 0.22, "HSE06": 0.25}, "r2SCAN_barrier_is_for_travel": "within the (0 0 1) plane", "directions": {"about": "These are r²SCAN's as relaxed, and those by extent count from form A. Directions and planes are in the conventional cell, and stand for their equivalents, which together may span more dimensions than one path does. All but the lowest had a lighter search, and so are upper bounds.", "r2SCAN_barriers_by_extent_of_travel_eV": {"within the (0 0 1) plane": 0.22}}, "path": {"about": "Structures and energies here are r²SCAN's as relaxed, before the final single points, and energies count from form A. A letter stands for all of a form's copies by symmetry, and a hop may be taken either way. Up to five of the lowest forms are listed, with those on the path. Other atoms than those named may lie well off their sites.", "forms": {"A": {"r2SCAN_energy_eV": 0.0, "is": "Ga between the sites. Nearest to the guest are 6 N at 2.61 to 2.62 Å and at least 6 B at 2.63 Å."}, "B": {"r2SCAN_energy_eV": 5.76, "is": "Ga 0.9 Å from a site of B, with a displaced B atom 3.0 Å from it. Nearest to the guest are 4 N at 1.78 to 2.12 Å."}, "C": {"r2SCAN_energy_eV": 6.1, "is": "Ga between the sites, with a displaced B atom 2.0 Å from it. Nearest to the guest are 2 N at 1.76 to 1.79 Å, 1 B at 1.96 Å and 1 N at 2.02 Å."}, "D": {"r2SCAN_energy_eV": 6.28, "is": "Ga between the sites, with a displaced B atom 1.9 Å from it. Nearest to the guest are 2 N at 1.83 Å, 1 B at 1.91 Å and 1 N at 2.06 Å."}, "E": {"r2SCAN_energy_eV": 6.36, "is": "Ga between the sites, with a displaced B atom 1.9 Å from it. Nearest to the guest are 2 N at 1.82 to 1.90 Å, 1 B at 1.91 Å and 1 N at 2.11 Å."}}, "hops": [{"hop": 1, "between": ["A", "A"], "largest_moves": "Ga by 2.5 Å", "r2SCAN_energies_along_it_eV": [0.0, 0.09, 0.22, 0.13, 0.03, 0.0], "is_the_highest": true}], "a_sequence_of_hops_that_repeats": [1], "at_the_highest_saddle": "Nearest to the guest are 2 B at 2.42 to 2.43 Å, 2 N at 2.44 Å, 4 N at 2.85 to 2.86 Å and at least 4 B at 2.89 Å."}, "r2SCAN_as_relaxed_by_sites_in_the_supercell_eV": {"128": 0.24, "432": 0.22, "128, for the larger cell's form and saddle": 0.24}, "structures": {"about": "The cells are the host's measured ones. The atoms are those within 4.5 Å of the guest, in Å from it, as r²SCAN relaxed them. The saddle needn't lie beside the lowest form.", "space_group": "P6_3/mmc (194)", "conventional_cell_ang": [[2.504, 0.0, 0.0], [-1.252, 2.169, 0.0], [0.0, 0.0, 6.661]], "supercell_ang": [[15.024, 0.0, 0.0], [-7.512, 13.011, 0.0], [0.0, 0.0, 19.983]], "lowest_form": ["Ga 0.00 0.00 0.00", "N 0.00 1.45 2.17", "N -1.26 -0.73 2.17", "N -1.25 0.72 -2.18", "N 1.26 -0.73 2.17", "N 1.26 0.72 -2.17", "N 0.00 -1.45 -2.17", "B -1.27 0.73 2.18", "B 0.00 1.47 -2.19", "B -1.27 -0.74 -2.19", "B 1.27 0.73 2.18", "B 0.00 -1.47 2.18", "B 1.28 -0.74 -2.18", "N -2.50 1.44 1.98", "N 0.00 2.89 -1.98", "N -2.50 -1.45 -1.98", "N 2.51 1.44 1.98", "N 0.00 -2.90 1.98", "B -2.51 1.45 -1.98", "N 2.51 -1.45 -1.98", "B 0.00 2.90 1.97", "B -2.51 -1.46 1.97", "B 2.52 1.45 -1.98", "B 0.00 -2.91 -1.97", "B 2.52 -1.46 1.97", "N -2.50 2.89 -1.86", "N -1.25 3.61 1.86", "N -3.75 0.72 -1.86", "N -3.75 -0.73 1.86", "N 1.25 3.61 1.86", "N -2.50 -2.89 1.86", "N 2.51 2.89 -1.86", "N -1.25 -3.61 -1.86", "N 3.76 -0.73 1.86", "N 3.76 0.72 -1.86", "N 2.51 -2.89 1.86", "N 1.25 -3.61 -1.86", "B -2.50 2.89 1.87", "B -3.76 0.72 1.87", "B -1.25 3.62 -1.87", "B -3.76 -0.72 -1.87", "B 1.26 3.62 -1.87", "B -2.50 -2.90 -1.87", "B 2.51 2.89 1.87", "B -1.25 -3.62 1.87", "B 3.76 0.72 1.87", "B 1.26 -3.62 1.87", "B 3.76 -0.72 -1.87", "B 2.51 -2.90 -1.87"], "highest_saddle": ["Ga 0.00 0.00 0.00", "B -0.63 -0.37 -2.31", "B 0.64 0.37 2.31", "N -0.64 -0.37 2.33", "N 0.64 0.37 -2.33", "N -0.62 -1.80 -2.12", "N -1.87 0.36 -2.12", "N 1.88 -0.36 2.12", "N 0.63 1.81 2.12", "B -0.64 -1.83 2.15", "B -1.90 0.36 2.15", "B 1.90 -0.36 -2.15", "B 0.64 1.83 -2.15", "N 0.62 -2.53 2.00", "N -1.88 1.80 2.00", "N 1.88 -1.80 -2.00", "N -0.62 2.53 -2.00", "B 0.64 -2.54 -2.01", "B 1.88 -1.82 2.01", "B -1.88 1.82 -2.01", "B -0.63 2.54 2.01", "B -1.88 -2.53 -1.94", "B -3.13 -0.36 -1.94", "B 3.14 0.36 1.94", "B 1.88 2.53 1.94", "N -1.88 -2.53 1.96", "N -3.13 -0.36 1.96", "N 3.13 0.36 -1.96", "N 1.88 2.53 -1.96", "N -3.12 -1.80 -1.88", "N 3.13 1.80 1.88", "B -3.14 -1.81 1.91", "B 3.14 1.81 -1.91", "N 0.63 -3.97 -1.84", "N -3.12 2.53 -1.84", "N 3.12 -2.53 1.84", "N -0.63 3.97 1.84", "B 0.62 -3.98 1.84", "B -3.13 2.53 1.84", "B 3.14 -2.53 -1.84", "B -0.62 3.98 -1.84"]}, "warnings_in_any_run_including_those_set_aside": {"cutoff_below_recommended": "The cutoff of 420 eV is below the recommended 500 eV.", "neb_end_point": "The first end point has a residual force of 0.656 eV/Å, so the barrier from this end point is underestimated."}, "run_times": ["a first look at one charge, with several r²SCAN relaxations side by side, in our DFT code (129 atoms): 128 s on 16 vCPUs (AMD EPYC).", "a stretch of the search, which is many r²SCAN relaxations and elastic bands, in our DFT code, 2 runs (129 to 433 atoms): 2,928 to 5,566 s each on 16 vCPUs (AMD EPYC).", "r²SCAN single point, in our DFT code, 2 runs (129 atoms): 30 to 37 s each on 16 vCPUs (AMD EPYC).", "r²SCAN single point, at the higher cutoff and on the finer mesh, in our DFT code, 2 runs (433 atoms): 66 to 82 s each on 16 vCPUs (AMD EPYC).", "relaxations in r²SCAN and then in HSE06, in our DFT code (129 atoms): 65 s on 16 vCPUs (AMD EPYC).", "elastic bands in r²SCAN and then in HSE06, with their ends' relaxations, in our DFT code (129 atoms): 213 s on 16 vCPUs (AMD EPYC).", "HSE06 single point, in our DFT code (129 atoms): 46 s on 16 vCPUs (AMD EPYC).", "r²SCAN single points that test a closed shell against spin-polarised states, in our DFT code, 3 runs (129 to 433 atoms): 67 to 243 s each on 16 vCPUs (AMD EPYC)."]}